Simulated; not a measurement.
{"formula": "Pb2ZnF6", "space_group": "P4_2/ncm", "property": "electric field gradients and quadrupole couplings", "method": {"name": "r²SCAN", "program": "dft", "known_error": "In our tests on 74 crystals, 83 quadrupole couplings of various elements lay typically 10% from the measured ones, and within 25% four times in five, though small ones can be far off."}, "notes": ["The gradients are for atoms at rest. Vzz is the tensor's principal value of largest size. A coupling is the size of eQVzz/h, for the isotope's tabulated quadrupole moment Q (Stone, IAEA, INDC(NDS)-0833, 2021). A site's number counts its element's sites in the structure's order.", "Spin–orbit coupling is left out, which can move the gradients at and beside Pb. In our tests it moved some heavy elements' by next to nothing, and Bi's in Bi₂Se₃ by over half.", "We haven't compared a gradient at Pb with measurement, so the known error doesn't cover it.", "The remaining notes are on the crystal's structure and ground state.", "Without spin–orbit coupling, the gap in r²SCAN of a halide of Tl or Pb is typically about 10% too narrow.", "With spin–orbit coupling a gap in r²SCAN is usually too narrow, so it needn't be nearer the real one than the gap without."], "caution": "Some of these results are doubtful; see the notes after them.", "values": {"sites": {"Pb": {"Vzz_1e21_V_per_m2": -6.96, "asymmetry": 0.09}, "Zn": {"Vzz_1e21_V_per_m2": 2.23, "asymmetry": 0.56, "Vzz_axis": "towards a neighbouring F", "isotope": "67Zn", "quadrupole_coupling_size_MHz": 6.57, "highest_NQR_line_MHz": 1.87}, "F1": {"Vzz_1e21_V_per_m2": 8.36, "asymmetry": 0.16}, "F2": {"Vzz_1e21_V_per_m2": 1.12, "asymmetry": 0.0}, "F3": {"Vzz_1e21_V_per_m2": -0.44, "asymmetry": 0.66}, "F4": {"Vzz_1e21_V_per_m2": 6.43, "asymmetry": 0.24}, "F5": {"Vzz_1e21_V_per_m2": 2.69, "asymmetry": 0.89}}}, "structure": {"origin_choice": 2, "cell": {"a": 5.645, "c": 15.942}, "sites": [["Pb", "8i", 0.0101, 0.0101, 0.1556], ["Zn", "4c", 0, 0, 0.5], ["F", "4a", 0.75, 0.25, 0], ["F", "4b", 0.75, 0.25, 0.75], ["F", "4e", 0.25, 0.25, 0.2579], ["F", "4e", 0.25, 0.25, 0.4662], ["F", "8i", 0.0542, 0.0542, 0.6219]], "relaxed_in": "r²SCAN", "starting_structure": "a calculated one from the Materials Project"}, "ground_state": {"method": "r²SCAN", "program": "dft", "energy_above_hull_meV_per_atom": 0, "magnetic_order": "none"}, "notes_on_the_results": {"notes": ["Where the asymmetry is near 1, Vzz's sign and axis say little.", "The remaining notes are on the crystal's structure and ground state.", "The ground state's band edges weren't searched for again with spin–orbit coupling, so its gap with that may be too wide."]}, "run_times": {"this_property": ["r²SCAN single point with electric field gradients (36 atoms, 100 k-points): 13 s on 16 vCPUs (AMD EPYC)."]}}